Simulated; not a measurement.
{"formula": "HfSiSe", "space_group": "P4/nmm", "property": "electron–phonon coupling and superconductivity", "method": {"name": "Harmonic phonons and their coupling to the electrons by linear response in r²SCAN, without spin–orbit coupling, and then the isotropic Eliashberg equations, with an assumed μ* of 0.13, the conventional value (arXiv:cond-mat/9604124), which we take at the phonons' root mean square energy", "program": "dft", "known_error": "In our tests on 39 superconductors it gave 0.3 to 5.5 times the measured transition temperature, and typically 1.3 times, on 20 its λ was typically 1.5 times the value inferred from experiment, and a few metals that hardly superconduct, or don't, got transitions of up to 12 K."}, "notes": ["The mesh of phonons stands for a supercell 14 Å wide. The electrons' smearing of 0.4 eV, with which the phonons were calculated, can hide a weak charge-density wave. For the sums over the Fermi surface, the phonons and their coupling were interpolated onto a much denser mesh.", "A transition temperature of zero means that none was found down to 0.1 K."], "caution": "The crystal's structure or ground state is in some doubt; see the notes after the results.", "values": {"electron_phonon_coupling_lambda": 0.18, "lambda_by_the_element_that_moves": {"Hf": 0.07, "Si": 0.07, "Se": 0.04}, "three_lowest_branches_share_of_lambda_percent": 30, "most_strongly_coupled_share_of_the_zone_that_gives_half_of_lambda_percent": 25, "superconducting_temperature_K": 0.0, "superconducting_temperature_at_other_mu_star_K": {"0.10": 0, "0.16": 0}, "superconducting_temperature_anisotropic_K": 0.0, "sommerfeld_coefficient_with_phonon_enhancement_mJ_per_K2_per_mol_of_formula_units": 1.3, "states_of_both_spins_at_fermi_level_per_eV_per_atom": 0.16, "plasma_energy_eV": 3.5, "root_mean_square_fermi_speed_1e6_m_per_s": 0.76, "coupling_weighted_logarithmic_mean_phonon_energy_meV": 14, "coupling_weighted_root_mean_square_phonon_energy_meV": 28, "lambda_times_mean_square_phonon_energy_meV2": 140, "phonon_energy_below_which_half_of_lambda_lies_meV": 20, "highest_phonon_energy_meV": 51}, "structure": {"origin_choice": 2, "cell": {"a": 3.528, "c": 9.292}, "sites": [["Hf", "2c", 0.25, 0.25, 0.2292], ["Si", "2a", 0.75, 0.25, 0], ["Se", "2c", 0.25, 0.25, 0.6479]], "relaxed_in": "r²SCAN", "starting_structure": "a measured one from the Crystallography Open Database"}, "ground_state": {"method": "r²SCAN", "program": "dft", "energy_above_hull_meV_per_atom": 0, "magnetic_order": "none"}, "notes_on_the_results": {"notes": ["With an eighth of the points on the mesh for the Fermi surface, λ comes out 27% lower. That is usually mostly the coarser mesh's own error, and no error bar. The full mesh's density of states is within 3% of the converged one. The phonons' own mesh wasn't refined. At q = (0, 0, 0.5), q = (0.5, 0, 0.5) and q = (0.5, 0.5, 0.5) in the reciprocal axes of the cell that is given, where a distortion would double the primitive cell, the phonons are merely interpolated, so an instability there could be missed.", "The remaining notes are on the crystal's structure and ground state.", "Its volume ends 6% larger and its cell's c ends 12% longer than in the measured structure from which it began, which is beyond the usual error."]}, "run_times": {"this_property": ["r²SCAN single point (6 atoms, 100 k-points): 5 s on 4 vCPUs (AMD EPYC).", "r²SCAN relaxation (6 atoms, 324 k-points, 5 steps): 11 s on 4 vCPUs (AMD EPYC).", "r²SCAN relaxation (6 atoms, 768 k-points, 6 steps): 12 s on 16 vCPUs (AMD EPYC).", "r²SCAN DFPT electron–phonon coupling with its ground state, Boltzmann resistivity and Eliashberg equations (6 atoms, 128 k-points, 16-point q-mesh, 3,456-point fine k- and q-mesh): 29 min on 16 vCPUs (AMD EPYC).", "Together these used 7.8 vCPU-hours."]}}